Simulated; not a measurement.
{"formula": "Sc2MnC2", "space_group": "C2/m", "property": "relaxed structure and formation energy", "method": {"name": "r²SCAN", "program": "dft", "known_error": "On magnetic metals in our tests, it missed measured formation enthalpies by 0.08 eV per atom and volumes by 2% on average. Its competing phases and elements may have used any of our builds. Put on one zero, their energies agreed within 0.13 meV per atom in nine of ten, but about one magnetic run in fifty ended in another state."}, "notes": ["A learned potential took the relaxation's first steps, and DFT finished it. No distortion of lower symmetry was looked for, except any that an order of spins or orbitals brings, so the crystal may be unstable against one.", "The hull is built from a list of measured and predicted phases of these elements, in the same method. Most of those were relaxed by a learned potential and then loosely by DFT, which in a few left the potential's cell as it was.", "In our tests the cohesive energies of 22 transition metals missed by 0.4 eV per atom on average, and a compound carries its elements' errors in proportion.", "The states at the Fermi level are averaged over about 0.1 eV.", "A label such as Sc1 counts that element's sites, in the structure's order.", "The formation energy is relative to hcp Sc (ferromagnetic in r²SCAN, unlike the real metal; the moments lower that metal by about 40 meV per Sc atom), antiferromagnetic δ-Mn (lower in r²SCAN than its usual form) and graphite.", "Our list of phases has no other structure of this formula, so none was compared.", "r²SCAN can give a metal moments that are too large, or that the real one lacks, and can choose the wrong order."], "values": {"formation_energy_eV_per_atom": -0.485, "energy_above_hull_meV_per_atom": 24, "cohesive_energy_eV_per_atom": 5.79, "band_gap_eV": 0.0, "states_at_fermi_level_per_eV_per_atom": 0.29, "unenhanced_sommerfeld_coefficient_mJ_per_K2_per_mol_of_atoms": 0.69, "density_g_per_cm3": 4.11, "volume_Å3_per_atom": 13.64, "magnetic_order": "antiferromagnetic", "kind_of_order_is_decided_in_this_method": true, "net_moment_μB_per_formula_unit": 0.0, "dimensions_of_bonding": 3, "is_polar": false, "nearest_neighbours_Å": {"Mn–C": 1.91, "Sc–C": 2.22}, "neighbours": {"Sc1": "4 C (1 at 2.22, 1 at 2.29 and 2 at 2.35 Å), 7 Sc at 3.06 to 3.36 Å and 5 Mn (2 at 3.13, 2 at 3.16 and 1 at 3.21 Å)", "Sc2": "5 C at 2.30 to 2.41 Å, 3 Mn (1 at 2.87 and 2 at 3.04 Å) and 8 Sc at 3.20 to 3.35 Å", "Mn": "3 C (1 at 1.91, 1 at 1.92 and 1 at 1.96 Å), 1 Mn at 2.53 Å and 8 Sc at 2.87 to 3.21 Å", "C1": "1 Mn at 1.91 Å and 5 Sc at 2.22 to 2.38 Å", "C2": "2 Mn at 1.92 and 1.96 Å (81° apart) and 4 Sc (1 at 2.30, 2 at 2.35 and 1 at 2.41 Å)"}, "lowest_mixture_of_other_formulas": [{"formula": "Sc3MnC4", "space_group": "Immm", "share_of_atoms": 0.457, "formation_energy_eV_per_atom": -0.554, "structure_is_by_analogy": true}, {"formula": "Sc4C3", "space_group": "I-43d", "share_of_atoms": 0.4, "formation_energy_eV_per_atom": -0.641, "structure_is_from": "the Materials Project"}, {"formula": "Mn", "share_of_atoms": 0.143}], "energy_above_that_mixture_meV_per_atom": 24}, "structure": {"cell": {"a": 10.308, "b": 4.675, "c": 6.358, "beta": 117.08}, "sites": [["Sc", "4i", 0.0247, 0, 0.256], ["Sc", "4i", 0.3257, 0, 0.9017], ["Mn", "4i", 0.3631, 0, 0.3779], ["C", "4i", 0.1792, 0, 0.102], ["C", "4i", 0.4866, 0, 0.7207]], "relaxed_in": "r²SCAN", "before_relaxation": {"source": "a calculated one from the Alexandria database", "space_group": "C2/m", "cell": {"a": 10.326, "b": 4.683, "c": 6.237, "beta": 118.86}, "sites": [["Sc", "4i", 0.0315, 0, 0.2722], ["Sc", "4i", 0.3228, 0, 0.8877], ["Mn", "4i", 0.3662, 0, 0.3706], ["C", "4i", 0.1824, 0, 0.1096], ["C", "4i", 0.4861, 0, 0.7188]]}}, "notes_on_the_results": {"notes": ["Through its 4 C, Sc1 shares edges with 5 Sc, and corners with 4 Sc (Sc–C–Sc 89 to 175°) and 6 Mn. Through its 5 C, Sc2 shares edges with 7 Sc and 1 Mn, and corners with 4 Sc (Sc–C–Sc 89 to 178°) and 5 Mn. Through its 3 C, Mn shares edges with 1 Sc and 1 Mn, and corners with 11 Sc.", "The relaxed crystal is itself among the listed phases, one from Alexandria.", "Its electrons could fill whole bands, but these overlap the next by at least 0.70 eV."]}, "run_times": {"relaxation_and_ground_state": ["The learned potential PET-OMat, first guess at the structure, which DFT may not use (10 atoms): 10 s on 4 vCPUs (AMD EPYC).", "r²SCAN single point, 2 runs (10 atoms): 13 s (240 k-points, light settings) and 14 s (72 k-points, spin-polarised) on 4 vCPUs (AMD EPYC).", "r²SCAN single point, 23 runs (spin-polarised): from 8 s (10 atoms, 240 k-points, light settings) to 26 s (20 atoms, 128 k-points, light settings) on 16 vCPUs (AMD EPYC), summing to 5.7 min.", "r²SCAN relaxation, 4 runs: from 17 s (10 atoms, 288 k-points, 7 steps) to 38 s (20 atoms, 144 k-points, spin-polarised, 7 steps) on 16 vCPUs (AMD EPYC), summing to 1.8 min.", "r²SCAN single point with band energies (20 atoms, 324 k-points, bands at 252 k-points, spin-polarised): 49 s on 16 vCPUs (AMD EPYC).", "Together these used 2.2 vCPU-hours."]}}